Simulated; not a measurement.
{"formula": "CaYPd6", "space_group": "P-6m2", "property": "optical response and colour of a metal", "method": {"name": "r²SCAN", "program": "dft", "known_error": "In our tests on 21 metals, its reflectance near 633 nm missed the measured one by 4 percentage points in the median, but by 19 to 28 in copper, TiN and AuAl₂, and in an earlier test by 38 in VN."}, "notes": ["The spectrum is that of independent particles, without local fields or spin–orbit coupling. The free electrons' damping isn't calculated, but taken as 0.1 eV. The transitions between bands are smeared by 0.1 eV, and their lifetimes, which would smooth peaks and dips, are left out.", "A reflectance is a flat surface's at normal incidence, and the colour is that of its mirror reflection in daylight. They and ε are means over polarisations. The film is free-standing and has that mean ε, and the sunlight is AM1.5G. The sphere is far smaller than the wavelength, and a value for a range is a mean over photon energy. The dip is the lowest clear local minimum from 390 to 750 nm, and its place is only rough.", "The lowest plasmon is taken as the first energy at which ε₁ rises through zero with an ε₂ under 2, or under 5 if that zero is sharp. The strongest peak of energy loss can lie far higher. Over 8 eV ε₁ often grazes zero, so the plasmon can be many eV wide, and another zero could have counted. Its energy hasn't been tested against measurement."], "structure": {"cell": {"a": 5.854, "c": 4.663}, "sites": [["Ca", "1a", 0, 0, 0], ["Y", "1d", "1/3", "2/3", 0.5], ["Pd", "3j", 0.5051, 0.4949, 0], ["Pd", "3k", 0.8278, 0.1722, 0.5]], "relaxed_in": "r²SCAN", "starting_structure": "a calculated one from the Alexandria database"}, "values": {"unscreened_plasma_energy_of_free_electrons_eV": 3.77, "polarisation_of_plasmon_and_onset": "none, as they are those of the mean ε", "lowest_plasmon_eV": 9.54, "interband_onset_eV": null, "reflectance_percent": {"450 nm": 49, "550 nm": 45, "633 nm": 44, "650 nm": 44}, "permittivity_at_633_nm": {"ε1": 4.3, "ε2": 13}, "dip_in_reflectance": {"wavelength_nm": 650, "reflectance_percent": 44}, "interband_ε2": {"0.5 eV": 61, "0.75 eV": 29, "1 eV": 22, "1.25 eV": 19, "1.5 eV": 15, "2 eV": 13, "3 eV": 17, "5 eV": 6.0}, "colour_CIELAB": {"L*": 73, "a*": -1, "b*": -4, "C*": 4}, "sunlight_absorbed_by_an_opaque_piece_percent": 47, "daylight_through_a_10_nm_film_percent": 29, "width_of_hyperbolic_range_eV": 0.0, "absorption_of_a_small_sphere_in_water_um2_per_um3": {"400 to 700 nm": 13, "700 to 1350 nm": 7.6}, "mean_interband_ε2_from_800_to_2500_nm": 26}, "ground_state": {"method": "r²SCAN", "program": "dft", "energy_above_hull_meV_per_atom": 54, "magnetic_order": "none"}, "notes_on_the_results": {"notes": ["The mean ε₁ first rises through zero at 1.47 eV, but with an ε₂ of 16 that is too damped to count as a plasmon. The lowest zero that is sharp, or has little loss, is the plasmon at 9.54 eV.", "Up to 8 eV, the mean ε₂ of the transitions between bands has a local peak of 18 at 2.8 eV. It is already over 1 at 0.3 eV, the lowest energy that is looked at, so no onset is given. A clear window, in which it stays under 1 just above the plasmon, is looked for only where the plasmon lies under 5 eV.", "At 633 nm, by axis, ε is 7.5 + 12i across c and −2.1 + 17i along c. Depending on the polarisation, it reflects 39% across c and 54% along c, a contrast of 15 points.", "The absorption of a small sphere of it in water has no strong, clear peak between 0.5 and 5 eV, but rises to 85 μm² per μm³ by 5 eV. The sphere's plasmon needs ε₁ near −3.5 and a small ε₂.", "From 1.32 eV to 2.23 eV, ε₁ is negative for one polarisation and positive for another, and that is the widest of several such stretches. But to count as hyperbolic it has to be larger in size than ε₂ in both, and no such range is 0.05 eV wide. Within that stretch it comes nearest at 1.50 eV, where ε is 2.3 + 14i across c and −3.1 + 19i along c."]}, "run_times": {"this_property": ["r²SCAN single point with independent-particle optics (8 atoms, 640 k-points, 148 bands, k·p interpolation between the k-points): 2.2 min on 4 vCPUs (Intel Xeon)."]}}